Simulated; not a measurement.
{"material": "Hf0.5Zr0.5O2 with Sr on 3.12% of the cation sites and compensating vacancies on 1.56% of the O sites, as a (111) film at +2% biaxial strain", "wanted": "its permittivity, stiffness and piezoelectric constants", "series": ["Hf0.5Zr0.5O2 with 1 Sr on cation sites and 1 anion vacancy, in a cell of 32 formula units, as a (111) film: the strain changes", "Fluorite oxides with 1 Sr on cation sites and 1 anion vacancy, in a cell of 32 formula units, as a (111) film at +2% strain: the host changes", "Hf0.5Zr0.5O2 with 1 X on cation sites and 1 anion vacancy, in a cell of 32 formula units, as a (111) film at +2% strain: the element X changes", "Hf0.5Zr0.5O2 with n Sr on cation sites and n anion vacancies, in a cell of 32 formula units, as a (111) film at +2% strain: the number n changes"], "method": "Plane-wave PAW DFT in our DFT code, at 0 K, in a neutral periodic cell of 32 formula units, Zr16Hf15SrO63, with a smooth cutoff centred at 570 eV (510 in HSE06). Structures were searched with the learned potential PET-MAD, and relaxed on the forces of r²SCAN+rVV10. The cations are in one fixed quasi-random arrangement. Vacancies and guest anions are on the lowest sites that a search of each stress-free phase found. The search for the tetragonal phase leans against forms in which Hf and Zr lose their eighth bond, so such a form can lie lower. The film is a bulk cell with no surfaces, whose plane is held at this strain from the same composition's stress-free polar phase (positive is tensile). It can stretch and shear out of that plane. The other phases are clamped to that plane, each in the lowest of the orientations that fit it best. One that wasn't found may last in an orientation that fits less well. Values in r²SCAN, PBEsol and LDA are each relaxed again in that functional, on its own lattice. Gaps are between the last filled and the first empty level on four k-points that include Γ, after a search for lower electronic states, and HSE06's are on the r²SCAN+rVV10 structures. Optical permittivities and Born charges are by perturbation theory, on k-points that our DFT code refines. The ions' harmonic response, the stiffness and the Berry phases are by finite differences on the k-point (¼, ¼, ¼).", "definitions": "Permittivities are relative and at fixed strain, stiffnesses are at fixed field, and piezoelectric constants are the proper ones. All are those of one domain, with no part from moving walls, hopping defects or a change of phase. Axes 1, 2 and 3 are x, y and z, which lie along or near each cell's a, b and c. In the polar phase a is the long axis, and c points along the polarisation as counted from the fluorite structure. The tetragonal phase has a cell like the fluorite's, and its fourfold axis is that of its largest shift, which is usually a. d33f is along the normal of the film, with the plane across it clamped. A mean is a third of the trace. Stiffnesses are the slopes of the stress in the strained state, and C13 is that of σ3. The effective polar frequency is that at which one vibration with all the Born charges' strength would give the ions' part of the permittivity. The shifts are means along axis 3, for a field or a strain along it, and linearity is tested only there. Coordinations are Hoppe's effective ones.", "known_errors": ["Mean errors of r²SCAN+rVV10 against measurements at room temperature, with marks that were set beforehand: monoclinic and polar fluorites' static permittivity, 17% on 4 values (mark 25%); bulk yttria-stabilised zirconia's static permittivity, 21% on 4 values (mark 20%) and 44% on 1 change with doping, which misses; doped tetragonal and cubic films' static permittivity, 41% on 6 values (mark 25%), which misses; yttria-stabilised zirconia's optical permittivity, 9% on 1 value (mark 10%).", "For HfO2 and its alloys alone, the sizes were off by these amounts: static permittivity −31 to +145% (8 values).", "For ZrO2 and its alloys alone, the sizes were off by these amounts: static permittivity −11 to +27% (6 values); optical permittivity +9% (1 value).", "Laboratories differ by up to about half on these permittivities. Stiffnesses, piezoelectric constants, strained films and uncompensated vacancies weren't checked against measurements.", "Against denser k-meshes, in one or two doped cells, the semilocal permittivities, stiffnesses and e33 moved by 0.2% at most, and the shears' e by under 2%, but the one k-point splits tetragonal HfO2's two equal principal values by up to 6%.", "In 16 polar cells VASP, along our DFT code's patterns of shifts, differed on average by 2.9% in the ions' part of ε33, 3.7% in e33 and 0.6% in C33.", "In 3 doped hafnias, the standard deviation between two or three quasi-random arrangements was 0 to 2% in the monoclinic phase's mean static permittivity, 1 to 5% in the polar one's, 18 to 39% in the tetragonal one's and 7 to 43% in e33.", "In 5 doped zirconias, the standard deviation between two or three quasi-random arrangements was 0 to 1% in the monoclinic phase's mean static permittivity, 1 to 10% in the polar one's, 2 to 7% in the tetragonal one's and 3 to 32% in e33."], "doubts": ["Some of these results are doubtful; see the notes after them."], "phases": {"polar orthorhombic (Pca2₁)": {"mean_static_permittivity": {"r²SCAN+rVV10": 25.6, "r²SCAN": 26.7, "PBEsol": 27.1, "LDA": 25.4}, "static_permittivity_normal_to_the_film": {"r²SCAN+rVV10": 24.4, "r²SCAN": 25.2, "PBEsol": 25.7, "LDA": 24.6}, "static_permittivity_11_22_33": {"r²SCAN+rVV10": [21.7, 27.1, 28.2], "r²SCAN": [22.2, 28.5, 29.5], "PBEsol": [23.1, 29.2, 29.1], "LDA": [21.8, 27.1, 27.3]}, "mean_optical_permittivity": {"r²SCAN+rVV10": 4.83, "r²SCAN": 4.8, "PBEsol": 5.26, "LDA": 5.26}, "e33_C_per_m2": {"r²SCAN+rVV10": -1.37, "r²SCAN": -1.36, "PBEsol": -1.27, "LDA": -1.35}, "e31_C_per_m2": {"r²SCAN+rVV10": -2.11, "r²SCAN": -2.67, "PBEsol": -2.02, "LDA": -1.3}, "e32_C_per_m2": {"r²SCAN+rVV10": -1.85, "r²SCAN": -1.93, "PBEsol": -1.75, "LDA": -1.64}, "e15_C_per_m2": {"r²SCAN+rVV10": -0.4, "r²SCAN": -0.52, "PBEsol": -0.4, "LDA": -0.22}, "e24_C_per_m2": {"r²SCAN+rVV10": 0.61, "r²SCAN": 0.57, "PBEsol": 0.66, "LDA": 0.74}, "d33f_pm_per_V": {"r²SCAN+rVV10": -1.07, "r²SCAN": -1.46, "PBEsol": -0.87, "LDA": -0.01}, "C11_C22_C33_GPa": {"r²SCAN+rVV10": [301, 363, 364], "r²SCAN": [262, 359, 361], "PBEsol": [291, 350, 351], "LDA": [337, 372, 370]}, "C23_C13_C12_GPa": {"r²SCAN+rVV10": [112, 85, 111], "r²SCAN": [109, 69, 95], "PBEsol": [111, 86, 110], "LDA": [121, 109, 135]}, "C44_C55_C66_GPa": {"r²SCAN+rVV10": [81, 67, 101], "r²SCAN": [79, 57, 95], "PBEsol": [75, 62, 96], "LDA": [80, 72, 105]}, "gap_eV": {"r²SCAN+rVV10": 4.04, "r²SCAN": 4.08, "PBEsol": 3.58, "LDA": 3.55, "HSE06": 5.14}, "lattice_constants_A": {"r²SCAN+rVV10": [5.305, 5.089, 5.119], "r²SCAN": [5.323, 5.101, 5.134], "PBEsol": [5.295, 5.083, 5.111], "LDA": [5.246, 5.046, 5.069]}, "what_explains_them_in_r²SCAN+rVV10": {"angles_deg": [91.4, 91.4, 91.3], "volume_per_cation_site_A3": 34.53, "density_g_per_cm3": 7.864, "by_element": {"Sr": {"coordination": 6.3, "bond_A": 2.456, "bader_charge_e": 1.59, "mean_born_charge_e": 2.62, "shift_against_O_pm_per_MV_per_cm": 1.0, "shift_against_O_pm_per_percent_of_strain": -2.34}, "Hf": {"coordination": 6.6, "bond_A": 2.138, "bader_charge_e": 2.73, "mean_born_charge_e": 5.23, "shift_against_O_pm_per_MV_per_cm": 0.95, "shift_against_O_pm_per_percent_of_strain": -1.0}, "Zr": {"coordination": 6.5, "bond_A": 2.15, "bader_charge_e": 2.69, "mean_born_charge_e": 5.29, "shift_against_O_pm_per_MV_per_cm": 1.05, "shift_against_O_pm_per_percent_of_strain": -1.05}, "O": {"coordination": 3.3, "bond_A": 2.146, "bader_charge_e": -1.36, "mean_born_charge_e": -2.63}}, "mean_stress_in_the_plane_GPa": 6.3, "anions'_mean_polar_shift_A": 0.26, "vacancies'_and_guest_anions'_sites": [{"what": "anion vacancy", "bonded_sites": ["Hf", "Sr", "Zr"], "nearest_dopant_A": 2.0}], "effective_polar_frequency_per_cm": 281, "ions'_part_of_the_permittivity_33": {"linear": 23.4, "between fields of ±1 MV/cm": 23.4}, "with_the_ions_clamped": {"e33_C_per_m2": 0.58, "C33_GPa": 410}, "ions'_part_of_e33_C_per_m2": {"linear": -1.95, "between strains of ±0.5%": -1.96}}}, "tetragonal (P4₂/nmc)": {"orientation": "It has its fourfold axis at about 55° to the film's normal.", "mean_static_permittivity": {"r²SCAN+rVV10": 40.0, "PBEsol": 44.4, "LDA": 38.7}, "static_permittivity_normal_to_the_film": {"r²SCAN+rVV10": 33.3, "PBEsol": 37.6, "LDA": 28.8}, "static_permittivity's_principal_values": {"r²SCAN+rVV10": [20.9, 42.8, 56.4], "PBEsol": [22.5, 50.6, 60.2], "LDA": [22.2, 35.5, 58.3]}, "mean_optical_permittivity": {"r²SCAN+rVV10": 4.84, "PBEsol": 5.26, "LDA": 5.3}, "gap_eV": {"r²SCAN+rVV10": 4.52, "PBEsol": 4.0, "LDA": 4.02, "HSE06": 5.67}, "lattice_constants_A": {"r²SCAN+rVV10": [5.229, 5.105, 5.114], "PBEsol": [5.215, 5.099, 5.109], "LDA": [5.155, 5.063, 5.069]}, "share_of_Hf_and_Zr_with_eight_bonds_of_those_that_vacancies_allow": {"r²SCAN+rVV10": 0.52, "PBEsol": 0.44, "LDA": 0.74}, "no_value": {"r²SCAN": "It distorted past our own limits for counting it as that phase. It ended 0.30 Å rms from the pure tetragonal phase, with 1 atom over 0.7 Å from its sites, and 30% of the way to the polar phase."}, "what_explains_them_in_r²SCAN+rVV10": {"angles_deg": [91.3, 92.4, 92.0], "volume_per_cation_site_A3": 34.06, "density_g_per_cm3": 7.972, "by_element": {"Sr": {"coordination": 7.5, "bond_A": 2.498, "bader_charge_e": 1.6, "mean_born_charge_e": 2.58, "shift_against_O_pm_per_MV_per_cm": 1.49}, "Hf": {"coordination": 6.4, "bond_A": 2.131, "bader_charge_e": 2.73, "mean_born_charge_e": 5.23, "shift_against_O_pm_per_MV_per_cm": 1.82}, "Zr": {"coordination": 6.4, "bond_A": 2.145, "bader_charge_e": 2.69, "mean_born_charge_e": 5.36, "shift_against_O_pm_per_MV_per_cm": 1.94}, "O": {"coordination": 3.3, "bond_A": 2.143, "bader_charge_e": -1.36, "mean_born_charge_e": -2.65}}, "mean_stress_in_the_plane_GPa": 2.8, "anions'_mean_tetragonal_shift_along_a_b_c_A": [0.29, 0.01, 0.02], "vacancies'_and_guest_anions'_sites": [{"what": "anion vacancy", "bonded_sites": ["Hf", "Hf", "Sr", "Zr"], "nearest_dopant_A": 2.0}], "effective_polar_frequency_per_cm": 217, "ions'_part_of_the_permittivity_33": {"linear": 44.3, "between fields of ±1 MV/cm": 44.6}}}, "monoclinic (P2₁/c)": {"orientation": "It has its long axis (when stress-free) at about 55° to the film's normal, its twofold axis at about 55° to the film's normal and the normal within its obtuse angle.", "mean_static_permittivity": {"r²SCAN+rVV10": 19.8, "r²SCAN": 20.2, "PBEsol": 20.7, "LDA": 19.6}, "static_permittivity_normal_to_the_film": {"r²SCAN+rVV10": 20.9, "r²SCAN": 21.3, "PBEsol": 21.7, "LDA": 20.4}, "static_permittivity's_principal_values": {"r²SCAN+rVV10": [16.9, 20.9, 21.6], "r²SCAN": [16.9, 21.6, 22.1], "PBEsol": [17.3, 22.1, 22.6], "LDA": [16.7, 20.6, 21.4]}, "mean_optical_permittivity": {"r²SCAN+rVV10": 4.82, "r²SCAN": 4.79, "PBEsol": 5.24, "LDA": 5.25}, "gap_eV": {"r²SCAN+rVV10": 4.08, "r²SCAN": 4.17, "PBEsol": 3.62, "LDA": 3.54, "HSE06": 5.17}, "lattice_constants_A": {"r²SCAN+rVV10": [5.133, 5.329, 4.966], "r²SCAN": [5.154, 5.339, 4.98], "PBEsol": [5.126, 5.326, 4.957], "LDA": [5.075, 5.289, 4.916]}, "what_explains_them_in_r²SCAN+rVV10": {"angles_deg": [90.4, 95.3, 90.6], "volume_per_cation_site_A3": 33.81, "density_g_per_cm3": 8.03, "by_element": {"Sr": {"coordination": 5.8, "bond_A": 2.415, "bader_charge_e": 1.59, "mean_born_charge_e": 2.68, "shift_against_O_pm_per_MV_per_cm": 0.78}, "Hf": {"coordination": 6.6, "bond_A": 2.123, "bader_charge_e": 2.72, "mean_born_charge_e": 5.18, "shift_against_O_pm_per_MV_per_cm": 0.55}, "Zr": {"coordination": 6.6, "bond_A": 2.136, "bader_charge_e": 2.67, "mean_born_charge_e": 5.25, "shift_against_O_pm_per_MV_per_cm": 0.59}, "O": {"coordination": 3.3, "bond_A": 2.129, "bader_charge_e": -1.35, "mean_born_charge_e": -2.61}}, "mean_stress_in_the_plane_GPa": -2.0, "vacancies'_and_guest_anions'_sites": [{"what": "anion vacancy", "bonded_sites": ["Hf", "Sr", "Zr"], "nearest_dopant_A": 2.1}], "effective_polar_frequency_per_cm": 335, "ions'_part_of_the_permittivity_33": {"linear": 15.9, "between fields of ±1 MV/cm": 15.9}}}}, "changes": {"from": "Hf0.5Zr0.5O2 with Sr on 3.12% of the cation sites and compensating vacancies on 1.56% of the O sites, as a (111) film at 0% biaxial strain", "the polar phase's static permittivity normal to the film": {"r²SCAN+rVV10": 1.0, "r²SCAN": 1.0, "PBEsol": 0.9, "LDA": 1.3, "methods_agree_on_the_sign": "yes"}, "the polar phase's e33, in C/m²": {"r²SCAN+rVV10": 0.12, "r²SCAN": -0.04, "PBEsol": 0.12, "LDA": 0.26, "methods_agree_on_the_sign": "no"}, "the polar phase's d33 with its plane clamped, in pm/V": {"r²SCAN+rVV10": 1.54, "r²SCAN": 1.41, "PBEsol": 1.65, "LDA": 2.17, "methods_agree_on_the_sign": "yes"}, "the tetragonal phase's static permittivity normal to the film, with its fourfold axis at about 55° to the film's normal": {"r²SCAN+rVV10": -27.4, "PBEsol": -17.1, "LDA": -15.3, "methods_agree_on_the_sign": "yes", "note": "In at least one method the other case's tetragonal cell is far from its pure phase."}}, "r²SCAN+rVV10_structure_of_the_polar_phase": {"cell_A": [[10.609, -0.117, -0.14], [-0.125, 10.177, -0.14], [-0.125, -0.117, 10.237]], "fractional_positions": {"Sr": "0.0016 0.0095 0.0037", "Hf": "0.9815 0.9879 0.5019; 0.0146 0.7565 0.2476; 0.9803 0.4950 0.5033; 0.0149 0.2609 0.7422; 0.7334 0.7583 0.5012; 0.7300 0.2547 0.5004; 0.5171 0.7557 0.7481; 0.5147 0.7566 0.2482; 0.4882 0.4931 0.9986; 0.4818 0.4899 0.4975; 0.5150 0.2571 0.7471; 0.2638 0.9897 0.2544; 0.2369 0.7544 0.0004; 0.2318 0.7574 0.5006; 0.2517 0.2619 0.9880", "Zr": "0.0130 0.7589 0.7519; 0.9834 0.4858 0.9969; 0.0047 0.2665 0.2669; 0.7674 0.9926 0.7506; 0.7658 0.9915 0.2529; 0.7405 0.7612 0.0018; 0.7634 0.4927 0.7512; 0.7644 0.4968 0.2489; 0.7312 0.2567 0.0011; 0.4861 0.9859 0.9996; 0.4822 0.9868 0.5020; 0.5122 0.2566 0.2495; 0.2639 0.9868 0.7550; 0.2665 0.4965 0.7457; 0.2635 0.4930 0.2459; 0.2350 0.2532 0.4983", "O": "0.8618 0.8549 0.8702; 0.8840 0.8570 0.6245; 0.8615 0.8573 0.3793; 0.8792 0.8469 0.1339; 0.9332 0.5901 0.8250; 0.8180 0.5937 0.5728; 0.9320 0.5928 0.3274; 0.8169 0.5883 0.0698; 0.8608 0.3550 0.8743; 0.8841 0.3586 0.6238; 0.8595 0.3574 0.3770; 0.8891 0.3594 0.1278; 0.9240 0.1021 0.8004; 0.8131 0.0883 0.5604; 0.9351 0.0901 0.3223; 0.8116 0.1057 0.0870; 0.6131 0.8921 0.8761; 0.6332 0.8901 0.6247; 0.6107 0.8901 0.3762; 0.6342 0.8942 0.1251; 0.6810 0.6573 0.8204; 0.5685 0.6556 0.5719; 0.6805 0.6586 0.3225; 0.5696 0.6580 0.0753; 0.6115 0.3938 0.8739; 0.6339 0.3905 0.6244; 0.6106 0.3928 0.3764; 0.6352 0.3925 0.1243; 0.6742 0.1556 0.8240; 0.5668 0.1559 0.5747; 0.6774 0.1577 0.3240; 0.5582 0.1583 0.0729; 0.3673 0.8527 0.8759; 0.3831 0.8557 0.6274; 0.3606 0.8545 0.3758; 0.3882 0.8593 0.1263; 0.4347 0.5940 0.8250; 0.3193 0.5933 0.5715; 0.4309 0.5910 0.3211; 0.3185 0.5869 0.0705; 0.3672 0.3592 0.8670; 0.3873 0.3564 0.6197; 0.3580 0.3583 0.3692; 0.3897 0.3594 0.1189; 0.4241 0.0981 0.8303; 0.3157 0.0910 0.5752; 0.4282 0.0926 0.3262; 0.2929 0.0911 0.0757; 0.1276 0.8790 0.8709; 0.1317 0.8946 0.6232; 0.1111 0.8906 0.3777; 0.1454 0.8729 0.1350; 0.1806 0.6492 0.8266; 0.0709 0.6569 0.5763; 0.1823 0.6536 0.3269; 0.0749 0.6417 0.0823; 0.1173 0.3887 0.8764; 0.1355 0.3920 0.6230; 0.1098 0.3977 0.3772; 0.1334 0.3481 0.1227; 0.1702 0.1492 0.8341; 0.0669 0.1600 0.5689; 0.1744 0.1545 0.3192"}}, "notes_on_the_results": {"doubts": ["In every method the tetragonal cell has distorted with the cell's own period, and only 44 to 74% of the Hf and Zr that could have eight bonds keep them. That can halve its permittivity."]}, "run_times": ["one phase's search with PET-MAD, and its r²SCAN+rVV10 relaxations in our DFT code, 3 runs (95 atoms): 459 to 1,059 s each on 4 vCPUs (AMD EPYC).", "one phase's search with PET-MAD, and its r²SCAN+rVV10 relaxations in our DFT code, 3 runs (95 atoms): 551 to 1,806 s each on 8 vCPUs (AMD EPYC).", "one phase's r²SCAN+rVV10 relaxations in our DFT code as a clamped film, with starts and steps from PET-MAD, 3 runs (95 atoms): 117 to 2,237 s each on 8 vCPUs (AMD EPYC, Intel Xeon).", "r²SCAN+rVV10 relaxations and responses to fields and strains, for 3 phases, in our DFT code (95 atoms): 5,144 s on 16 vCPUs (Intel Xeon).", "the phases relaxed again in r²SCAN, in our DFT code, with steps from PET-MAD (95 atoms): 265 s on 8 vCPUs (Intel Xeon).", "r²SCAN relaxations and responses to fields and strains, for 2 phases, in our DFT code (95 atoms): 2,837 s on 16 vCPUs (Intel Xeon).", "the phases relaxed again in PBEsol, in our DFT code, with steps from PET-MAD (95 atoms): 267 s on 8 vCPUs (Intel Xeon).", "PBEsol relaxations and responses to fields and strains, for 3 phases, in our DFT code (95 atoms): 1,717 s on 16 vCPUs (AMD EPYC).", "the phases relaxed again in LDA, in our DFT code, with steps from PET-MAD (95 atoms): 245 s on 8 vCPUs (Intel Xeon).", "LDA relaxations and responses to fields and strains, for 3 phases, in our DFT code (95 atoms): 1,968 s on 16 vCPUs (Intel Xeon).", "HSE06 single points in our DFT code, with a search for lower electronic states (95 atoms): 2,167 s on 16 vCPUs (Intel Xeon)."]}